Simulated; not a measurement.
{"step": "MoN(CO)* → Mo(CO)* + N*", "face": "β-Mo₂N(001)", "about": "Part of a network of reactions for the thermal atomic layer deposition of Mo2N on itself. The slab was cut from the crystal at rev-vdW-DF2's lattice (a = 4.244, c = 7.987 Å), and is 10.3 Å thick, with its lowest 67% of atoms held and Mo and N outermost. In rev-vdW-DF2 it had the lowest surface energy of 12 endings with the film's own formula, of 8 low-index faces that aren't polar, each in its smallest cell. In rev-vdW-DF2's tests of this slab with Cl, CO and an adatom, a finer k-mesh than the energies' moved an energy of adsorption by up to 0.03 eV (1.3%), a wider cell (where the site was the same) by 0.01 eV (0.4%), and more held layers by 0.01 eV (0.6%), where the percentages are of those energies' mean size. In rev-vdW-DF2 3.5% of the bulk crystal's phonon modes are imaginary, down to 125i cm⁻¹, so it may distort, though this slab didn't. By that functional's static energies this ending would take up more N wherever the film is stable, so a lone fragment here binds to a face that would probably be partly covered. Vibrations are taken on a rigid slab, so by the reduced mass the stretch of a bond to one of its N, other than H's, can be a quarter or more too low. The film is taken to be this form of the crystal, though it may grow in another, or be amorphous.", "method": "Plane-wave PAW DFT in our DFT code. rev-vdW-DF2 made the structures and vibrations, from starts that learned potentials proposed, and r²SCAN+rVV10, optB88-vdW and RPBE are single points on those structures. optB88-vdW is close kin to rev-vdW-DF2, so their agreement shows little, and RPBE has no dispersion, so it binds large fragments too weakly. A star marks what is adsorbed. Each fragment is alone in its cell on a clean face, where a film that grows is crowded and rough. Energies are electronic, with no zero-point energy unless they say so. The slab is Mo72N36, with its lowest 72 atoms held, in a cell of 1.08 nm² by 25 Å, with a dipole correction. Its k-mesh is 2×2 shifted for structures and 3×3 shifted for energies, which are extrapolated from a Gaussian smearing of 0.2 eV. Each energy had a search for lower electronic states. rev-vdW-DF2's also tested for a magnet, and the other methods have spin only where it found one. Wavenumbers are with the slab held still, so by the reduced mass the stretch of a bond to one of its atoms is too low, by up to about half where that atom is much the lighter. Reactants and products are each at their lowest found, and apart, from runs that aren't among those timed here. Atoms count as bonded within 1.22 times the sum of their covalent radii plus 0.1 Å, and hollows of different stacking aren't told apart.", "search": "The learned potential PET-MAD began 18 scans and 40 guesses with the bonds half made, and refined the lowest, which it also tried at 24 other places. Another learned potential climbed from 32 copies of the lowest tops. DFT tried 2 of the lowest paths, and a lower one may exist. Moves between sites and conformers are taken to be faster than the step. One calculator jumped between all these structures, which is the likely cause of any warning on its trajectory's energy.", "known_errors": ["Against 15 barriers of small molecules on Ru, Rh, Ir and NiAl, derived from measurements (three are those of functionals that match molecular beams, one of them RPBE), the mean absolute error was 0.41 eV (46% of the mean size) in rev-vdW-DF2, 0.50 (55%) in r²SCAN+rVV10, 0.35 (39%) in optB88-vdW and 0.16 (18%) in RPBE. On average rev-vdW-DF2 put the 7 from the gas 0.56 eV (77%) too low, the 5 splittings on the surface 0.29 eV (31%) too low and the 3 recombinations 0.28 eV (22%) too high. In rev-vdW-DF2, 29 differences between them of over 0.2 eV (0.87 on average) were 58% off, and 86% had the right sign. So rev-vdW-DF2 missed our pass mark (0.2 eV and 25%, with differences under 50% off and 85% right in sign). RPBE met it. Trends between faces are barely tested. No measured case had a halogen, a precursor or a large ligand, or was on Mo or a silicide.", "In all 26 whole reactions that were checked against tabulated enthalpies (of metal halides, carbonyls and RuO₄), all four methods put the way from the gaseous precursor to the film too far uphill, by a mean 1.6 to 1.9 eV a molecule (47% to 57% of the mean size). Their spread doesn't show this error, and how it's shared among the steps is unknown.", "A random 162 steps were searched again on PET-MAD alone, about three times as hard and from another seed. In rev-vdW-DF2 its top was over 0.1 eV lower (about 14% of a typical barrier) in 24, and that much higher in 11. Only 10 of the lower ones were converged saddles that lead to the products, and those were at most 0.5 eV lower.", "As a test of the program alone, VASP made r²SCAN+rVV10 single points on the same structures for 1099 steps of smaller fragments without spin. Its barriers differed from our DFT code's by a mean 0.004 eV (0.6% of their mean size), and by at most 0.03."], "outcome": "The top is a saddle that was converged on DFT's forces, with a negative curvature along its mode. DFT relaxations from its two sides gave the structures before and after it. Those could stop at 0.05 eV/Å, so either may be a shelf and no true minimum.", "top_above_the_reactants_eV": {"rev-vdW-DF2": 0.68, "r²SCAN+rVV10": 0.74, "optB88-vdW": 0.71, "RPBE": 0.98, "range": "0.30 eV, 39% of their mean size (0.06 eV without RPBE)"}, "reaction_energy_eV": {"rev-vdW-DF2": 0.17, "r²SCAN+rVV10": 0.21, "optB88-vdW": 0.16, "RPBE": 0.47, "range": "0.31 eV, 123% of their mean size (0.05 eV without RPBE)", "signs": "agree"}, "rates": {"about": "By transition-state theory, at kT/h over the highest in free energy of the top and the two sides, with no tunnelling, diffusion or count of equivalent paths. Where two fragments meet, a constant is per site, and is to be multiplied by both coverages. The adsorbate's atoms vibrate harmonically on a rigid slab, with imaginary modes and those under 50 cm⁻¹ raised to that, which understates the entropy of what is loosely bound.", "°C": [200, 300, 400], "forward": {"rev-vdW-DF2_zero_point_change_to_the_top_eV": -0.04, "rev-vdW-DF2_prefactor_over_the_top_at_300_°C_per_s": "2.0e+12", "log10_rate_constant_per_s": {"rev-vdW-DF2": [5.5, 6.7, 7.5], "r²SCAN+rVV10": [4.8, 6.1, 7.1], "optB88-vdW": [5.2, 6.5, 7.4], "RPBE": [2.3, 4.1, 5.3], "range": [3.2, 2.6, 2.2], "range_without_RPBE": [0.7, 0.6, 0.4]}}, "backward": {"rev-vdW-DF2_zero_point_change_to_the_top_eV": -0.01, "rev-vdW-DF2_prefactor_over_the_top_at_300_°C_per_s": "1.9e+12", "log10_rate_constant_per_s": {"rev-vdW-DF2": [6.9, 7.8, 8.5], "r²SCAN+rVV10": [6.7, 7.6, 8.3], "optB88-vdW": [6.6, 7.6, 8.3], "RPBE": [7.0, 7.9, 8.6], "range": [0.4, 0.3, 0.3], "range_without_RPBE": [0.3, 0.2, 0.2]}}}, "in_rev-vdW-DF2": {"apart": {"MoN(CO)*": "Mo to 4 Mo; C to 1 Mo; N to 1 Mo", "Mo(CO)*": "Mo to 3 Mo and 1 N; C to 1 Mo; O to 1 Mo", "N*": "N to 4 Mo"}, "along_the_path": {"before": {"eV_against_the_top_on_the_structures_mesh": -0.53, "parting_Mo1–N4_Å": 1.93, "bonded": "Mo to 4 Mo and 1 N; C to 1 Mo; O to 1 Mo; N to 2 Mo"}, "top": {"eV_against_the_top_on_the_structures_mesh": 0.0, "parting_Mo1–N4_Å": 2.79, "bonded": "Mo to 3 Mo and 1 N; C to 2 Mo; O to 1 Mo; N to 4 Mo"}, "after": {"eV_against_the_top_on_the_structures_mesh": -0.04, "parting_Mo1–N4_Å": 3.17, "bonded": "Mo to 3 Mo and 1 N; C to 2 Mo; O to 1 Mo; N to 4 Mo"}}, "at_the_top": {"bonds_to_the_slab_Å": {"Mo1–N(s)": [1.98], "Mo1–Mo(s)": [2.41, 2.67, 3.28], "C2–Mo(s)": [2.2, 2.57], "O3–Mo(s)": [2.15], "N4–Mo(s)": [1.96, 2.19, 2.22, 2.61]}, "own_bonds_Å": {"Mo1–C2": 1.97, "C2–O3": 1.27}, "bader_charge_e": -1.42, "bader_charges_e": {"Mo1": 0.78, "C2": 0.18, "O3": -1.14, "N4": -1.24}, "work_function_eV": {"clean": 4.15, "with_it": 4.06}, "d_band_centre_of_the_bonded_atoms_when_clean_eV": -0.3, "largest_move_of_a_slab_atom_Å": 0.35, "wavenumbers_cm-1": "69 137 157 184 235 304 324 371 421 471 482 1365", "structure_Å": "Mo1 0.00 0.00 1.68; C2 1.04 -1.66 1.53; O3 1.36 -2.85 1.83; N4 -2.38 1.11 0.75; Mo(s) -1.24 2.38 -0.21; Mo(s) 1.79 -0.56 -0.22; N(s) 0.57 1.17 0.19; Mo(s) -1.38 -0.59 -0.19; Mo(s) 1.79 -3.41 -0.20; Mo(s) -4.14 -0.49 -0.34; Mo(s) -4.00 2.28 -0.22"}}, "doubts": ["Some of these results are doubtful; see the notes after them."], "notes_on_the_results": {"doubts": ["On a rigid slab the saddle has no imaginary mode, so its lowest one is left out of the rates."]}, "run_times": ["a search for a fragment's poses with the learned potential PET-MAD (112 atoms): 1,130 s on 16 vCPUs (AMD EPYC).", "a search for a step's saddles with the learned potential PET-MAD (112 atoms): 1,911 s on 16 vCPUs (Intel Xeon).", "rev-vdW-DF2 search for a saddle and its ends in our DFT code, with the learned potential PET-MAD choosing the steps (112 atoms): 1,150 s on 16 vCPUs (AMD EPYC).", "rev-vdW-DF2 relaxation of a slab in our DFT code (108 atoms): 56 s on 16 vCPUs (AMD EPYC).", "rev-vdW-DF2 single point on a slab in our DFT code, with a search for lower electronic states, 3 runs (108 to 112 atoms): 35 to 487 s each on 16 vCPUs (AMD EPYC, Intel Xeon).", "r²SCAN+rVV10 single point on a slab in our DFT code, with a search for lower electronic states, 2 runs (108 to 112 atoms): 192 to 332 s each on 16 vCPUs (AMD EPYC, Intel Xeon).", "optB88-vdW single point on a slab in our DFT code, with a search for lower electronic states, 2 runs (108 to 112 atoms): 73 to 247 s each on 16 vCPUs (AMD EPYC, Intel Xeon).", "RPBE single point on a slab in our DFT code, with a search for lower electronic states, 2 runs (108 to 112 atoms): 89 to 180 s each on 16 vCPUs (AMD EPYC, Intel Xeon).", "searches for saddles and their ends with a learned potential, and not DFT (112 atoms): 24 s on one shared H100.", "rev-vdW-DF2 force constants of an adsorbate by finite differences in our DFT code (112 atoms): 580 s on 16 vCPUs (AMD EPYC)."]}